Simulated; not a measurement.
{"step": "Ni(CH2CHCH2)(Cp)* → Ni(CH2CHCH2)* + (Cp)*", "covered_by": "H*, 6 in the cell, or 5.2 a nm²", "abbreviations": {"Cp": "cyclopentadienyl, C5H5"}, "face": "NiSi₂(111)", "about": "Part of a network of reactions for the thermal atomic layer deposition of NiSi2 on itself. The slab was cut from the crystal at rev-vdW-DF2's lattice (a = 5.437 Å), and is 10.9 Å thick, with its lowest 50% of atoms held and Si outermost. In rev-vdW-DF2 it had the lowest surface energy of 18 endings of 9 low-index faces that aren't polar, each in its smallest cell, at chemical potentials midway between those of the film's equilibria with its two neighbouring solids. In rev-vdW-DF2's tests of this slab with Cl, CO and an adatom, a finer k-mesh than the energies' moved an energy of adsorption by up to 0.02 eV (2.5%), a wider cell (where the site was the same) by 0.009 eV (1.1%), and more held layers by 0.01 eV (1.2%), where the percentages are of those energies' mean size.", "method": "Plane-wave PAW DFT in our DFT code. rev-vdW-DF2 made the structures and vibrations, from starts that learned potentials proposed, and r²SCAN+rVV10, optB88-vdW and RPBE are single points on those structures. optB88-vdW is close kin to rev-vdW-DF2, so their agreement shows little. RPBE has no dispersion, so it binds large fragments too weakly, to the slab and to each other. A star marks what is adsorbed. Energies are electronic, with no zero-point energy unless they say so. PET-MAD ran with D3 dispersion. The slab is Ni36Si72, with its lowest 54 atoms held, in a cell of 1.15 nm² by 30 Å, with a dipole correction. Its k-mesh is 2×2 shifted for structures and 3×3 shifted for energies, which are extrapolated from a Gaussian smearing of 0.2 eV. Each energy had a search for lower electronic states. rev-vdW-DF2's also tested for a magnet, and the other methods have spin only where it found one. In a bond or a structure the slab's atoms are marked (s) and the layer's (l), and z is from the slab's highest atom under the layer alone. Atoms count as bonded within 1.22 times the sum of their covalent radii plus 0.1 Å, and hollows of different stacking aren't told apart. Wavenumbers are with the slab held still, so by the reduced mass the stretch of a bond to one of its atoms is too low, by up to about half where that atom is much the lighter. The layer is held still too, so the stretch of a heavy atom's bond to one of its light atoms can be several times too low. The layer's copies are spectators, and whatever the equation names is added to them. Every structure has that same count, which stay whole on the slab but are arranged anew, and its energy is taken against the layer alone, as its own search arranged it, which needn't be the lowest way. What is added can squeeze the spectators into the rest of a small cell, which can cost more than on a wide face at this coverage. Only a metal atom that is added, bare or in a complex, may bond to spectators, and not if one of its ligands is their like. Any other bond to one counts as another species, and so as another step. Whether such a layer would form, or last at a process's temperature, isn't tested here. Each reactant and product is at its lowest found, in a cell of its own with the whole layer. But Ni(CH2CHCH2)(Cp)* was sought by landing the free molecule, so a lower form may lie behind a barrier. A path may pass through such a form, and the values still count from the given one.", "the_layer_alone_in_rev-vdW-DF2": {"copies_by_their_bonds": {"H to 1 Si": 6}}, "search": "The learned potential PET-MAD began 32 scans, tried tops in 96 further arrangements of the spectators, and refined the lowest. DFT tried 3 of its lowest paths, and a lower one may exist. Moves between sites, of the spectators too, are taken to be faster than the step.", "known_errors": ["Against 15 barriers of small molecules on Ru, Rh, Ir and NiAl, derived from measurements (three are those of functionals that match molecular beams, one of them RPBE), the mean absolute error was 0.41 eV (46% of the mean size) in rev-vdW-DF2, 0.50 (55%) in r²SCAN+rVV10, 0.35 (39%) in optB88-vdW and 0.16 (18%) in RPBE. On average rev-vdW-DF2 put the 7 from the gas 0.56 eV (77%) too low, the 5 splittings on the surface 0.29 eV (31%) too low and the 3 recombinations 0.28 eV (22%) too high. In rev-vdW-DF2, 29 differences between them of over 0.2 eV (0.87 on average) were 58% off, and 86% had the right sign. So rev-vdW-DF2 missed our pass mark (0.2 eV and 25%, with differences under 50% off and 85% right in sign). RPBE met it. Trends between faces are barely tested. No measured case had a halogen, a precursor or a large ligand, or was on Mo or a silicide.", "In all 26 whole reactions that were checked against tabulated enthalpies (of metal halides, carbonyls and RuO₄), all four methods put the way from the gaseous precursor to the film too far uphill, by a mean 1.6 to 1.9 eV a molecule (47% to 57% of the mean size). Their spread doesn't show this error, and how it's shared among the steps is unknown.", "That check is of clean faces. Among spectators only two values were checked, water's binding among O on Ru and CO's barrier to burning among O on Rh (with 0.44 of a layer, against the measured 0.5), and the mean absolute error was 0.18 eV (20% of the mean size) in rev-vdW-DF2, 0.33 (37%) in r²SCAN+rVV10, 0.18 (21%) in optB88-vdW and 0.27 (30%) in RPBE. These are too few for a pass.", "A lower arrangement may exist. A fragment that is no step's reactant has seldom had such a start.", "Of 161 random states and tops on covered faces, a search twice as long from another seed found one lower by over 0.1 eV for 29 (18%), by 1.12 eV at most, and only a higher one for 25. It found one for 1 of the 2 that had none.", "In 14 random cases with no spin in the narrower cells, VASP's r²SCAN+rVV10 gave the saddles' heights over their two ends within 0.008 eV of this program's on average (1.0% of their mean size), and 0.04 eV at worst."], "outcome": "The top is a saddle that was converged on DFT's forces, with a negative curvature along its mode. DFT relaxations from its two sides gave the structures before and after it. Those could stop at 0.05 eV/Å, so either may be a shelf and no true minimum. It's the highest point of a path of several stages, not all of which DFT followed. The reactants are still whole on both sides of this saddle, so it only changes how they're bound. A further search went on from there towards the products, and its top lies 0.88 eV lower in rev-vdW-DF2.", "top_above_the_reactants_eV": {"covered": {"rev-vdW-DF2": 0.53, "r²SCAN+rVV10": 0.69, "optB88-vdW": 0.5, "RPBE": 0.48, "range": "0.21 eV, 38% of their mean size (0.19 eV without RPBE)"}, "clean": {"rev-vdW-DF2": 0.43, "r²SCAN+rVV10": 0.59, "optB88-vdW": 0.4, "RPBE": 0.46}}, "top_above_the_free_molecule_eV": {"covered": {"rev-vdW-DF2": -1.02, "r²SCAN+rVV10": -1.07, "optB88-vdW": -1.16, "RPBE": 0.31, "range": "1.47 eV, 165% of their mean size (0.14 eV without RPBE)", "signs": "differ, but only by RPBE's"}, "clean": {"rev-vdW-DF2": -1.28, "r²SCAN+rVV10": -1.35, "optB88-vdW": -1.44, "RPBE": 0.01}}, "rise_of_the_top_from_the_clean_face_eV": {"rev-vdW-DF2": 0.26, "r²SCAN+rVV10": 0.28, "optB88-vdW": 0.28, "RPBE": 0.3, "range": "0.04 eV, 14% of their mean size (0.02 eV without RPBE)", "signs": "agree"}, "entrance": "PET-MAD pressed the molecule through the layer onto the slab and lifted it off in several ways, and DFT relaxed only the highest point of the lowest one or two, with the height of its centre held and springs that keep its bonds from stretching far, which can raise it. A point whose layer then moved by over 0.8 Å is passed over, so the easiest way in may be lower. It lay 3.4 Å from the slab, and at -0.36 eV against the free molecule in rev-vdW-DF2. So no clear barrier over the gas was seen, but the potential may hide one further in.", "rates": {"about": "By transition-state theory, at kT/h over the highest in free energy of the top and the two sides, with no tunnelling, diffusion or count of equivalent paths. Where two fragments meet, a constant is per site, and is to be multiplied by both coverages. The adsorbate's atoms vibrate harmonically on a rigid slab, with imaginary modes and those under 50 cm⁻¹ raised to that, which understates the entropy of what is loosely bound. They leave out the layer's own vibrations and the entropy of its arrangements. The products apart have no energy here, so no rise to them is counted.", "°C": [200, 300, 400], "forward": {"rev-vdW-DF2_zero_point_change_to_the_top_eV": -0.05, "rev-vdW-DF2_prefactor_over_the_top_at_300_°C_per_s": "3.5e+13", "log10_rate_constant_per_s": {"rev-vdW-DF2": [8.4, 9.4, 10.1], "r²SCAN+rVV10": [6.7, 7.9, 8.8], "optB88-vdW": [8.7, 9.6, 10.2], "RPBE": [8.9, 9.8, 10.4], "range": [2.2, 1.9, 1.6], "range_without_RPBE": [2.0, 1.7, 1.4]}}, "from_the_gas": {"about": "Of an ideal gas that is trapped at every collision, and then either leaves or takes this step, on 15 sites a nm². It assumes a free way to where the path begins, which may be a ready hole in the layer, so the real chance may be orders of magnitude lower.", "collisions_per_site_and_s_at_10_Pa": [6300.0, 5700.0, 5300.0], "log10_chance_per_collision_if_the_way_in_is_free": {"rev-vdW-DF2": [0.0, 0.0, 0.0], "r²SCAN+rVV10": [0.0, 0.0, 0.0], "optB88-vdW": [0.0, 0.0, 0.0], "RPBE": [-8.4, -7.7, -7.2], "range": [8.4, 7.7, 7.2], "range_without_RPBE": [0.0, 0.0, 0.0]}}}, "in_rev-vdW-DF2": {"apart": {"Ni(CH2CHCH2)(Cp)*": "Ni to 1 Si; C to 1 Si"}, "along_the_path": {"before": {"eV_against_the_top_on_the_structures_mesh": -0.44, "parting_Ni1–C12_Å": 2.04, "bonded": "Ni to 1 Si; C to 1 Si"}, "top": {"eV_against_the_top_on_the_structures_mesh": 0.0, "parting_Ni1–C12_Å": 1.99, "bonded": "Ni to 1 Si; C to 1 Si"}, "after": {"eV_against_the_top_on_the_structures_mesh": -0.39, "parting_Ni1–C12_Å": 2.29, "bonded": "Ni to 1 Ni and 2 Si; C to 1 Si (×2)"}}, "at_the_top": {"bonds_to_the_slab_Å": {"Ni1–Si(s)": [2.23], "C7–Si(s)": [1.93]}, "own_bonds_Å": {"Ni1–C2": 2.15, "Ni1–C5": 2.16, "C2–C5": 1.38, "C5–C7": 1.5, "Ni1–C12": 1.99, "C10–C12": 1.46, "Ni1–C14": 2.27, "C12–C14": 1.46, "C14–C16": 1.4, "C10–C18": 1.4, "C16–C18": 1.43}, "bader_charge_e": -0.71, "bader_charges_e": {"Ni1": 0.23, "C2": -0.14, "C5": -0.09, "C7": -0.61, "C10": -0.09, "C12": -0.18, "C14": -0.11, "C16": -0.05, "C18": -0.05}, "work_function_eV": {"the_layer_alone": 4.86, "with_it": 4.34}, "wavenumbers_cm-1": "67i 41 66 70 84 87 101 135 152 165 210 271 332 366 399 528 555 602 656 693 724 728 788 801 833 869 876 883 885 919 969 978 1035 1037 1046 1081 1097 1178 1220 1251 1288 1321 1374 1383 1392 1443 1514 2904 2979 3027 3045 3069 3110 3124 3125 3138 3145", "to_the_nearest_spectators_Å": ["H15–H(l) 2.15", "H13–H(l) 2.44", "H9–H(l) 2.58"], "structure_Å": "Ni1 0.00 0.00 1.92; C2 1.67 1.07 2.75; H3 1.21 1.56 3.60; H4 2.17 1.73 2.04; C5 1.97 -0.28 2.78; H6 1.67 -0.85 3.66; C7 2.97 -0.94 1.89; H8 3.99 -0.62 2.16; H9 2.94 -2.04 2.03; C10 -1.00 -1.66 3.31; H11 -0.81 -2.70 3.07; C12 -1.77 -0.74 2.48; H13 -2.58 -1.07 1.84; C14 -1.80 0.53 3.19; H15 -2.35 1.41 2.88; C16 -1.16 0.34 4.43; H17 -1.03 1.11 5.19; C18 -0.69 -1.00 4.50; H19 -0.13 -1.42 5.34; Si(s) -1.01 -0.60 0.04; Si(s) 2.82 -0.64 -0.01; H(l) -3.12 2.85 1.48; H(l) -4.95 -0.60 1.49; H(l) 4.64 -3.89 1.47"}}, "notes": ["On the clean face, the reactants are still whole on both sides of the saddle, so it only changes how they're bound."], "run_times": ["a search for a fragment's layers with the learned potential PET-MAD (135 atoms): 2,853 s on 16 vCPUs (AMD EPYC).", "anneals by molecular dynamics, and relaxations with a learned potential, and not DFT (114 atoms): 107 s on one shared H100.", "relaxations with a learned potential, and not DFT (114 atoms): 1 s on one shared H100.", "rev-vdW-DF2 relaxation of a slab in our DFT code, 4 runs (114 atoms): 42 to 76 s each on 16 vCPUs (AMD EPYC).", "rev-vdW-DF2 single point on a slab in our DFT code, with a search for lower electronic states, 4 runs (114 to 133 atoms): 54 to 584 s each on 16 vCPUs (AMD EPYC, Intel Xeon).", "a search for a fragment's poses with the learned potential PET-MAD (127 atoms): 819 s on 16 vCPUs (AMD EPYC).", "a search for a step's saddles with the learned potential PET-MAD, 3 runs (127 to 133 atoms): 2,595 to 3,269 s each on 16 vCPUs (AMD EPYC, Intel Xeon).", "a search for a fragment's poses among spectators with the learned potential PET-MAD (133 atoms): 1,194 s on 16 vCPUs (AMD EPYC).", "rev-vdW-DF2 search for a saddle and its ends in our DFT code, with the learned potential PET-MAD choosing the steps, 2 runs (133 atoms): 1,628 to 3,332 s each on 16 vCPUs (Intel Xeon).", "r²SCAN+rVV10 single point on a slab in our DFT code, with a search for lower electronic states, 2 runs (114 to 133 atoms): 342 to 431 s each on 16 vCPUs (Intel Xeon).", "optB88-vdW single point on a slab in our DFT code, with a search for lower electronic states, 2 runs (114 to 133 atoms): 88 to 102 s each on 16 vCPUs (Intel Xeon).", "RPBE single point on a slab in our DFT code, with a search for lower electronic states, 2 runs (114 to 133 atoms): 103 to 114 s each on 16 vCPUs (Intel Xeon).", "rev-vdW-DF2 force constants of an adsorbate by finite differences in our DFT code, 4 runs (133 atoms): 856 to 1,865 s each on 16 vCPUs (Intel Xeon)."]}